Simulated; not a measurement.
{"formula": "Zr4N3", "space_group": "C2/m", "property": "relaxed structure and formation energy", "method": {"name": "r²SCAN", "program": "dft", "known_error": "On compounds other than oxides and halides in our tests, it missed measured formation enthalpies by 0.06 eV per atom and volumes by 1.6% on average. Its competing phases and elements may have used any of our builds. Put on one zero, their energies agreed within 0.13 meV per atom in nine of ten, but about one magnetic run in fifty ended in another state."}, "notes": ["A learned potential took the relaxation's first steps, and DFT finished it. No distortion of lower symmetry was looked for, except any that an order of spins or orbitals brings, so the crystal may be unstable against one.", "The hull is built from a list of measured and predicted phases of these elements, in the same method. Most of those were relaxed by a learned potential and then loosely by DFT, which in a few left the potential's cell as it was.", "In our tests the cohesive energies of 22 transition metals missed by 0.4 eV per atom on average, and a compound carries its elements' errors in proportion.", "The states at the Fermi level are averaged over about 0.1 eV.", "A label such as Zr1 counts that element's sites, in the structure's order.", "The formation energy is relative to ω-Zr (lower in r²SCAN than its usual form) and N₂ molecules."], "structure": {"cell": {"a": 12.059, "b": 3.227, "c": 5.628, "beta": 117.57}, "sites": [["Zr", "4i", 0.1278, 0, 0.4529], ["Zr", "4i", 0.3722, 0, 0.0297], ["N", "2a", 0, 0, 0], ["N", "4i", 0.2598, 0, 0.258]], "relaxed_in": "r²SCAN", "before_relaxation": {"source": "a calculated one from the Alexandria database", "space_group": "C2/m", "cell": {"a": 12.107, "b": 3.249, "c": 5.661, "beta": 117.53}, "sites": [["Zr", "4i", 0.1277, 0, 0.4533], ["Zr", "4i", 0.3718, 0, 0.0289], ["N", "2a", 0, 0, 0], ["N", "4i", 0.2603, 0, 0.2595]]}}, "values": {"formation_energy_eV_per_atom": -1.663, "energy_above_hull_meV_per_atom": 45, "cohesive_energy_eV_per_atom": 6.97, "band_gap_eV": 0.0, "states_at_fermi_level_per_eV_per_atom": 0.35, "unenhanced_sommerfeld_coefficient_mJ_per_K2_per_mol_of_atoms": 0.84, "density_g_per_cm3": 6.96, "volume_Å3_per_atom": 13.87, "magnetic_order": "none", "dimensions_of_bonding": 3, "is_polar": false, "nearest_neighbours_Å": {"Zr–N": 2.25}, "neighbours": {"Zr1": "4 N (2 at 2.25, 1 at 2.29 and 1 at 2.31 Å) and 12 Zr at 3.16 to 3.36 Å", "Zr2": "5 N (1 at 2.26, 2 at 2.29 and 2 at 2.32 Å) and 12 Zr at 3.16 to 3.33 Å", "N1": "6 Zr at 2.29 Å", "N2": "6 Zr at 2.25 to 2.32 Å"}, "lowest_mixture_of_other_formulas": [{"formula": "ZrN", "space_group": "P6_3/mmc", "share_of_atoms": 0.571, "formation_energy_eV_per_atom": -1.953, "structure_is_from": "our own calculations"}, {"formula": "Zr2N", "space_group": "P4_2/mnm", "share_of_atoms": 0.429, "formation_energy_eV_per_atom": -1.38, "structure_is_from": "the Materials Project"}], "energy_above_that_mixture_meV_per_atom": 45}, "notes_on_the_results": {"notes": ["Through its 4 N, Zr1 shares edges with 5 Zr, and corners with 10 Zr (Zr–N–Zr 92 to 180°). Through its 5 N, Zr2 shares edges with 8 Zr, and corners with 9 Zr (Zr–N–Zr 93 to 180°).", "Another structure of this formula, one from OQMD in space group C2/m too but with its atoms arranged differently, lies 43 meV per atom below the crystal. That structure has a formation energy of −1.706 eV per atom and 13.9 Å³ per atom, and is listed with 7 atoms in its primitive cell. On its own mesh of k-points, that structure's gap is zero in r²SCAN.", "The ZrN in the mixture lies 16 meV per atom below a measured form, which is in space group Fm-3m (COD 1538058).", "No lower state came from starting with parallel spins."]}, "run_times": {"relaxation_and_ground_state": ["The learned potential PET-MAD, first guess at the structure, which DFT may not use (7 atoms): 13 s on 4 vCPUs (AMD EPYC).", "r²SCAN single point, 4 runs (7 atoms): from 9 s (96 k-points, spin-polarised) to 16 s (384 k-points, spin-polarised, light settings) on 4 vCPUs (AMD EPYC), summing to 50 s.", "r²SCAN single point (7 atoms, 1,024 k-points): 8 s on 16 vCPUs (AMD EPYC).", "r²SCAN relaxation, 2 runs (7 atoms): 9 s (384 k-points, 6 steps) and 16 s (1,024 k-points, 4 steps) on 16 vCPUs (AMD EPYC).", "r²SCAN single point with band energies (7 atoms, 480 k-points, bands at 594 k-points): 11 s on 16 vCPUs (AMD EPYC).", "Together these used 16 vCPU-minutes."]}}